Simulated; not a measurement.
{"film": "amorphous In–Ga oxide (In:Ga = 1:2)", "defect": "one added H", "method": "Plane-wave PAW DFT in VASP 6.6.1, with the potentials In_d, Ga_d_GW, Zn, O and H, at 450 eV, in a periodic amorphous cell of about 72 metal atoms, made self-consistent at the one k-point (¼, ¼, ¼). Each run begins with a rough one in PBEsol, which in a charged cell gives a BRMIX warning, as it starts from neutral atoms. Every run is a single point at a structure that r²SCAN relaxed in our DFT code, in a cell that a learned potential had quenched. A defect's structure is a minimum from a search about one site. It needn't be the lowest there, nor its charge the stable one. The cell has one defect for about 100 O, and a uniform background cancels any charge. Its O are matched to the perfect film's by the least movement, which also names any vacant site, and a distance from the defect is from the nearest of that site and its H. r²SCAN and LAK are meta-GGAs, and HSE06 is a screened hybrid. A quadrupole coupling, as NMR sees it, is C_Q = eQV_zz/h, where V_zz is the largest principal value in size of the electric field gradient at the nucleus, with the atoms at rest and no spin. η is that tensor's asymmetry, from 0 to 1, and near 1 the sign of C_Q means little. Q is 2.85783 for ²H, −25.58 for ¹⁷O, 772 for ¹¹⁵In, 107 for ⁷¹Ga and 122 for ⁶⁷Zn, in mb (Pyykkö, Mol. Phys. 116, 1328, 2018), the last good to 8%. The cores are frozen, so their polarisation is left out. The atoms described are any H, any hydroxyl's O, the nearest metal to any H on metal and, where electrons are trapped, the nearby metal or pair of metals whose spheres gain most s electrons in r²SCAN. Beside an H, those must also match the metals that hold the electrons in our DFT code. If that leaves no O or no metal, the most changed one is added, which is that within 4 Å whose 1s level the defect moves most, up or down. In, Ga and Zn count as bonded to O within 2.65, 2.35 and 2.5 Å, and to H within 2.45, 2.2 and 2.25, and H to O within 1.3.", "film's_making": "The film is modelled by 8 cubic, periodic and stoichiometric cells of 180 atoms, with no surface and no hydrogen of their own. A learned potential cooled each from a melt, at 10 K/ps from 1,900 to 700 K, at no pressure. r²SCAN relaxed the cells to zero pressure, though a cube keeps a shear stress of about 1 GPa, and aged them: it put a vacancy (neutral, and +2) or a proton at each O, or a hydride beside each metal atom, relaxed, undid that and relaxed again, and kept any form that was over 0.04 eV lower with no O–O or metal–metal bond. A wider search can still find lower ones. A sputtered or ALD film isn't made so, and its structure may differ.", "known_errors": "Against PySCF's r²SCAN with all electrons in 11 small molecules, the gradients at In, Ga and Zn were on average 10 to 12% too small with the usual potentials, and 2 to 4% with semicore ones, which free the next s and p shells. With either they were about 4% too small at O, and 3% too large at H. In four cells of amorphous InGaZnO₄, semicore potentials raised In's by 10%, Ga's by 9% and Zn's by 4%. No value here is corrected for that. In five defects' cells with the usual potentials, a cutoff of 600 eV or four k-points moved an element's in r²SCAN by under 1% on average. No larger cell was tried, and no second code has repeated a film.", "lab_check": "Against seven measured couplings of Zn, Ga and O in crystalline oxides and hydroxides, r²SCAN's median miss was 20%, which misses our bar of 15%, LAK's 20% and HSE06's 18%. r²SCAN's were 20 to 26% too small at three Ga, 43% at the one Zn, and up to 17% too large at three O. With semicore potentials, which we tried afterwards, its median miss was 18%. We found none at In or H, or in a film.", "series": "Quadrupole couplings: added H atoms in amorphous In–Ga oxide (In:Ga = 1:2)", "cell": {"name": "cell 1, site 135", "atoms_with_no_defect": "In24 Ga48 O108", "side_Å": 13.02, "film's_density_g/cm³": 5.82}, "charge": "−1", "hydrogen_is": "a hydroxyl", "atoms_within_4_Å_of_the_defect_or_described_below,_by_their_numbers_in_this_cell,_xyz_in_Å": "H 180: 0.00 0.00 0.00; O 155: 0.48 0.40 0.75; O 112: -0.54 -0.52 -1.57; Ga 51: 2.15 -0.55 0.70; O 116: 2.23 -0.44 -1.25; Ga 49: -2.15 0.46 -1.43; Ga 25: 0.82 0.29 -2.56; O 171: -1.76 2.05 -0.66; In 21: -0.89 1.62 2.08; O 108: 1.19 2.01 -1.96; Ga 46: -0.11 2.89 -0.98; O 123: 1.47 -1.86 1.96; O 101: -1.54 -1.94 1.85; In 16: -1.29 -2.50 -1.41; Ga 41: -0.05 -1.55 2.90; O 174: -2.93 -1.18 -0.93; O 135: 0.42 -3.34 -0.49; Ga 57: -2.61 -0.35 2.19; O 95: 3.04 1.33 1.02; O 80: 0.12 3.41 0.74; O 93: 0.02 0.14 3.57; O 154: -0.67 0.86 -3.81", "about_this_form": ["Its H is bonded as at charge +1, and metals nearby trap the two further electrons. Except in Ga-rich films with no In, such forms nearly always lie over their site's form at +1 in HSE06, even with the Fermi level at the conduction edge.", "The film doesn't go back once this defect is undone, so its changes include a lasting rearrangement."], "nuclei": [{"nucleus": "²H of atom 180", "is": "a hydroxyl's H", "neighbours_(and_how_many_O_each_metal_has)": "nearest O at 0.978 and 1.74 Å; its O has Ga at 1.92 Å (5 O), In at 2.27 Å (6 O)", "C_Q_MHz": {"r²SCAN": 0.246, "LAK": 0.245, "HSE06": 0.248}, "η": {"r²SCAN": 0.1, "LAK": 0.11, "HSE06": 0.1}}, {"nucleus": "¹⁷O of atom 155", "is": "a hydroxyl's O", "neighbours_(and_how_many_O_each_metal_has)": "Ga at 1.92 Å (5 O), In at 2.27 Å (6 O); H at 0.978 Å", "from_the_defect_Å": 0.98, "in_the_perfect_film": "Ga at 1.80 Å (4 O), Ga at 1.94 Å (5 O), In at 2.09 Å (6 O)", "moved_from_there_Å": 2.58, "in_the_perfect_film_in_r²SCAN": {"C_Q_MHz": 5.75, "η": 0.24}, "C_Q_MHz": {"r²SCAN": 6.74, "LAK": 6.62, "HSE06": 6.86}, "η": {"r²SCAN": 0.58, "LAK": 0.69, "HSE06": 0.56}}, {"nucleus": "⁷¹Ga of atom 57", "is": "a metal with a share of the trapped electrons", "neighbours": "O at 1.89, 1.90 and 1.95 Å; nearest metal In at 2.62 Å", "from_the_defect_Å": 3.42, "in_the_perfect_film": "O at 1.80, 1.83, 1.85 and 1.86 Å; nearest metal Ga at 2.98 Å", "moved_from_there_Å": 0.36, "s_electrons_gained_in_r²SCAN": 0.13, "in_the_perfect_film_in_r²SCAN": {"C_Q_MHz": 19.8, "η": 0.7}, "C_Q_MHz": {"r²SCAN": -27.6, "LAK": -29.5, "HSE06": -28.5}, "η": {"r²SCAN": 0.41, "LAK": 0.38, "HSE06": 0.39}}, {"nucleus": "¹¹⁵In of atom 21", "is": "a metal with a share of the trapped electrons", "neighbours": "O at 2.22, 2.27, 2.29, 2.31, 2.35 and 2.44 Å; nearest metal Ga at 2.62 Å", "from_the_defect_Å": 2.78, "in_the_perfect_film": "O at 2.09, 2.13, 2.18, 2.20, 2.20 and 2.24 Å; nearest metal Ga at 3.02 Å", "moved_from_there_Å": 0.3, "s_electrons_gained_in_r²SCAN": 0.06, "in_the_perfect_film_in_r²SCAN": {"C_Q_MHz": 169, "η": 0.81}, "C_Q_MHz": {"r²SCAN": -263, "LAK": -277, "HSE06": -283}, "η": {"r²SCAN": 0.41, "LAK": 0.38, "HSE06": 0.4}}], "other_atoms_within_4_Å": {"columns": "the atom (and its neighbours), its distance from the defect in Å, C_Q in MHz in the perfect film in r²SCAN, the same here in r²SCAN, LAK and HSE06, and η here in r²SCAN", "rows": ["O 112 (InGa2) 1.74 5.49 4.35 4.10 4.52 0.12", "Ga 51 (5 O) 2.33 14.9 26.2 26.3 27.2 0.67", "O 116 (In2Ga2) 2.59 3.07 -3.70 -3.56 -3.81 0.34", "Ga 49 (4 O, was 5 O) 2.62 17.0 33.7 33.8 34.6 0.20", "Ga 25 (5 O) 2.70 -17.6 -16.2 -16.5 -16.9 0.30", "O 171 (Ga3) 2.78 4.35 5.12 4.89 5.28 0.26", "O 108 (InGa2) 3.05 4.43 5.28 5.01 5.44 0.56", "Ga 46 (4 O) 3.05 -12.7 -17.6 -17.6 -18.1 0.28", "O 123 (InGa2) 3.08 4.34 5.10 4.72 5.34 0.43", "O 101 (Ga3) 3.09 3.61 4.12 3.83 4.26 0.35", "In 16 (5 O) 3.15 211 -173 -170 -180 0.99", "Ga 41 (4 O) 3.28 15.7 18.9 19.0 19.3 0.28", "O 174 (InGa2) 3.30 2.90 2.32 2.19 2.40 0.77", "O 135 (InGa2, was InGa3) 3.40 3.67 4.89 4.60 5.04 0.39", "O 95 (In2Ga2, was In2Ga) 3.47 5.15 -2.50 -2.41 -2.64 0.50", "O 80 (In3Ga) 3.49 -1.51 2.65 2.48 2.76 0.51", "O 93 (InGa2) 3.57 4.56 3.32 3.22 3.42 0.93", "O 154 (InGa2) 3.96 4.85 5.17 4.86 5.38 0.12"]}, "run_times": ["r²SCAN ground state, with core levels and field gradients, in VASP, 2 runs (180 to 181 atoms): 533 to 759 s each on 16 vCPUs (AMD EPYC).", "LAK ground state, with core levels and field gradients, in VASP (181 atoms): 944 s on 16 vCPUs (AMD EPYC).", "HSE06 ground state, with core levels and field gradients, in VASP (181 atoms): 3,426 s on 16 vCPUs (Intel Xeon)."]}